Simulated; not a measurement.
{"formula": "Li3HoSb2", "space_group": "P-3m1", "property": "point defect", "of": {"defect": "Ho vacancy"}, "method": {"name": "HSE06 supercell at one k-point, with the atoms held where r²SCAN left them after a search in PBEsol, and corrected for its size", "program": "VASP 6.6.1, with our DFT code for the band gap and the permittivities, and pydefect 0.10.1 for the correction", "known_error": "This sort of defect wasn't checked systematically, but donors' levels deeper than 0.1 eV were 0.3 eV from measured ones on average, and anion vacancies' 0.5 eV; those tests had no host whose gap r²SCAN closes."}, "notes": ["Charges from +1 to −3 were calculated, in a supercell of 54 atoms whose images lie 10.6 Å apart. There, at one mean-value k-point, away from Γ, VASP relaxed 16 defect structures with PBEsol, and then, with r²SCAN, the best at each charge that the defect held. A relaxation stops, often at its first step in the second functional, once it is predicted to gain under 4 meV more in the first or 8 meV in the second, and that gain is counted. One that runs out of steps may have up to 50 meV left. The size correction (after Kumagai and Oba) uses a static permittivity of 24 to 27 by axis, from our DFT code's perturbation theory with r²SCAN. That functional gives this crystal next to no gap, so the permittivity is a rough one, from a coarse k-mesh that avoids the points of high symmetry.", "At a charge of −1 or above, the vacancy's holes can bond the anions around it in many ways. So further starting structures brought those anions together, or moved one towards the empty site. The most promising new structures, if any, were also relaxed in r²SCAN, and count where it finds them clearly lower. A still lower one isn't ruled out.", "The remaining notes are on the crystal's structure and ground state.", "Ho is calculated as trivalent, with its 4f electrons held in the core, so their moment and levels are left out. Its PAW file is pslibrary's, regenerated with an added f projector that was set by agreement with VASP.", "The ground state's values with spin–orbit coupling are our DFT code's without it, plus the changes that VASP finds in r²SCAN, since our DFT code can't add it with our PAW files that hold 4f electrons in the core."], "caution": "Some of these results are doubtful; see the notes after them.", "structure": {"cell": {"a": 4.519, "c": 7.15}, "sites": [["Li", "1a", 0, 0, 0], ["Li", "2d", "1/3", "2/3", 0.1478], ["Ho", "1b", 0, 0, 0.5], ["Sb", "2d", "1/3", "2/3", 0.7469]], "relaxed_in": "r²SCAN", "starting_structure": "a calculated one from the Materials Project"}, "values": {"host_band_gap_eV": 0.14, "stable_charges": [0, -1, -2, -3], "further_charges_may_be_stable": true, "transition_levels": [{"charges": "0/-1", "above_valence_band_eV": 0.0, "below_conduction_band_eV": 0.14, "kind": "shallow acceptor"}, {"charges": "-1/-2", "above_valence_band_eV": 0.02, "below_conduction_band_eV": 0.12, "kind": "shallow acceptor"}, {"charges": "-2/-3", "above_valence_band_eV": 0.04, "below_conduction_band_eV": 0.09, "kind": "shallow acceptor"}]}, "ground_state": {"method": "r²SCAN", "program": "our DFT code", "energy_above_hull_meV_per_atom": 0, "magnetic_order_without_4f_moments": "none"}, "notes_on_the_results": {"notes": ["VASP then ran HSE06 on two of the defect's structures and on the perfect cell, with the atoms held. Those are the states that were stable in r²SCAN or might become so, and the hybrid hasn't tested any other charge. The valence-band top is the perfect cell's highest level, moved by r²SCAN's step from its k-point to the true top, and the gap of 0.1 eV is HSE06's by our DFT code. Spin–orbit coupling is left out, and may narrow that gap by up to a few tenths of an eV. The 4f electrons of Ho are held in the core, so any band edge, level or trapping that they would bring is left out.", "As the Fermi level rises through the gap, the defect's charge goes from 0 to −1, then −2, then −3. (0/−1) is shallow: no deeper state of its hole was found, and a hydrogen-like model with a calculated band mass of 0.23 free-electron masses binds it by under 0.01 eV. (−1/−2) is shallow: no deeper state of its hole was found, and a hydrogen-like model with a calculated band mass of 0.23 free-electron masses binds it by roughly 0.02 eV. (−2/−3) is shallow: no deeper state of its hole was found, and a hydrogen-like model with a calculated band mass of 0.23 free-electron masses binds it by roughly 0.045 eV. No positive state was found to be stable in the gap.", "Counting from the valence-band top, the study from r²SCAN's energies, in the same gap, has (0/−1) shallow, under 0.01 eV from the valence-band top by a hydrogen-like model; (−1/−2) shallow, about 0.02 eV from the valence-band top by a hydrogen-like model; (−2/−3) shallow, about 0.045 eV from the valence-band top by a hydrogen-like model.", "At a charge of −3, its 6 nearest Sb (at first 3.15 Å away) move about 0.05 Å outwards, and its 8 nearest Li (at first 3.57 to 3.63 Å away) move by 0.1 to 0.3 Å inwards.", "In HSE06 some of the charge is in a band at a charge of −2, so that state is left out.", "These further numbers aren't settled. A state at a charge of −2 isn't counted, since some of the charge is in a band. If it is counted, then by HSE06's own states, at −2 and −3, (−2/−3) lies 0.05 eV below the conduction-band bottom. The energy of so spread a hole depends on the cell. At its one k-point, the perfect crystal's highest filled level lies 0.38 eV below the valence-band top, and the hole gains up to 0.11 eV by exchange with itself.", "With so narrow a gap in r²SCAN the bands are far from parabolic, so the band mass is rough, and so is a shallow level's depth.", "The study in r²SCAN has these doubts, which the hybrid hasn't tested. With the Fermi level at the conduction-band bottom, Li on Ho's site and a distant vacancy of Li together cost 1.2 eV less, so there this vacancy may turn into such a pair.", "A shallow level's depth isn't the hybrid's own, since the model takes its mass and permittivity from the study in r²SCAN. The level (−2/−3) lies so near the conduction-band bottom that the charge −3 may not be stable.", "In r²SCAN the crystal's bands meet or nearly do, so its step to the valence-band top is rough.", "The remaining notes are on the crystal's structure and ground state.", "The ground state's bands, in r²SCAN, touch or overlap only slightly, and that functional can close a real gap."]}, "run_times": {"this_property": ["Our DFT code, r²SCAN single point, 2 runs (6 atoms): 8 s (100 k-points) and 14 s (384 k-points) on 4 vCPUs (Intel Xeon).", "Our DFT code, HSE06 single point with band energies (6 atoms, 144 k-points, bands at 3 k-points): 39 s on 16 vCPUs (Intel Xeon).", "Our DFT code, r²SCAN single point with band energies (6 atoms, 196 k-points, bands at 4 k-points): 10 s on 4 vCPUs (Intel Xeon).", "Our DFT code, r²SCAN DFPT permittivity and Born charges with their ground state (6 atoms, 75 k-points): 3.1 min on 4 vCPUs (Intel Xeon).", "Our DFT code, r²SCAN DFPT Γ-point phonons with their ground state (6 atoms, 75 k-points): 7.6 min on 4 vCPUs (Intel Xeon).", "pydefect, finite-size charge corrections, 19 runs: 2 to 3 s each on 4 vCPUs, summing to 39 s.", "Its runs, timed or not, include those on the perfect crystal, and the semilocal search for the defect's structures."]}}